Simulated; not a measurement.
{"material": "amorphous Hf₆₂Zr₃₈ oxide", "family": "amorphous high-κ oxides", "design": {"base": "Hf", "second": "Zr", "second_percent": 38, "third": null, "third_percent": 0, "fourth": null, "fourth_percent": 0, "nitrogen": 0}, "nominal_atomic_percent": {"Hf": 20.67, "O": 66.67, "Zr": 12.67}, "method": "One cell of this glass, which learned potentials quenched from the melt and DFT then relaxed. One cell's values scatter about the glass's. Springs kept the hot anions from pairing. So fast a quench leaves more disorder than a real glass has, and the composition may really crystallise or unmix. VASP then calculated the cells in r²SCAN+rVV10 at one k-point, without spin. A cell counts as relaxed if no force is over 0.15 eV/Å. A learned potential proposes how the ions follow a strain or a field, and directions in which it slides are pinned. That can leave one cell's modulus a fifth too high. The moduli are Voigt's averages, an upper bound. Neighbours are counted within 1.32 times the cation's usual distance to its three nearest anions, and their means are over the cations. The mean bond length averages each kind of bond's median. The formation energy is from the elements' crystals and molecules, whose runs had their own cutoff and k-meshes, with no correction. The electrons' responses are plain r²SCAN's. The spectrum is of independent electrons on a finer mesh, with the empty bands raised by HSE06's shift. Tauc's line is fitted where α is 30,000 to 200,000 per cm, and no gap is given where it ends well below the cells' lowest transitions. The index is at 633 nm, from ε∞ in a finite field, with that spectrum's dispersion.", "check_against_measurements": {"summary": "Against measurements on dense films and bulk glasses of oxides and oxynitrides, this method's mean error, and its root-mean-square error in a change, were: density 1% low and 5% (45 cases); Young's modulus 18% low and 21% (29 cases); index 1% high and 3% (34 cases); dielectric constant κ 3% low and 37% (76 cases); Tauc gap 13% low and 23% (31 cases, and 1 with no value). Over amorphous materials of all sorts, they were 1% high and 2% for 50 bond lengths, and 1% high and 13% for 53 coordination numbers. No formation energy or thermal conductivity was compared.", "properties": {"density": {"bar": "met", "least_change_taken_as_resolved": "12%"}, "Young's modulus": {"bar": "missed, with an error in a change of 21% (23% among films), against a bar of 11% and 64% for predicting no change", "least_change_taken_as_resolved": "26%"}, "refractive index": {"bar": "missed, with an error in a change of 4.1% among films, against a bar of 3.5% and 19% for predicting no change", "least_change_taken_as_resolved": "7%"}, "dielectric constant κ": {"bar": "missed, with an error in a change of 37% (45% among films), against a bar of 15% and 90% for predicting no change", "least_change_taken_as_resolved": "57%"}, "Tauc gap": {"bar": "missed, with an error in a change of 23%, against a bar of 9% and 39% for predicting no change", "least_change_taken_as_resolved": "26%"}, "mean bond length": {"bar": "missed, with an error in a change of 2.7% among films, against a bar of 2% and 22% for predicting no change", "least_change_taken_as_resolved": "4%"}, "mean coordination number": {"bar": "missed, with an error in a change of 13% (15% among films), against a bar of 10% and 69% for predicting no change", "least_change_taken_as_resolved": "17%"}}}, "known_limit": "In the comparison with measurements, five of nine films with much La or Zr had a calculated κ of 1.6 to 1.8 times the measured one, though two of LaLuO₃ had a third too little. So a rise in κ that comes from adding either may not be real.", "atoms_in_the_cell": {"Hf": 21, "O": 68, "Zr": 13}, "density_g_per_cm3": 7.773, "youngs_modulus_gpa": 138.33, "mean_coordination": 6.382, "mean_bond_length_angstrom": 2.113, "formation_energy_ev_per_atom": -3.689, "static_dielectric_constant": 18.998, "refractive_index": 2.11, "tauc_gap_ev": 5.346, "bulk_modulus_gpa": 127.244, "shear_modulus_gpa": 52.445, "electronic_dielectric_constant": 4.316, "hse06_gap_between_levels_at_gamma_ev": 5.183, "failures": [], "structure_from_the_learned_potential": {"cubic_cell_side_angstrom": 10.903, "positions_angstrom": {"Hf": [[6.634, 10.872, 7.919], [5.148, 6.054, 0.547], [1.587, 0.876, 2.122], [8.19, 1.336, 5.614], [3.071, 9.187, 4.768], [9.807, 10.423, 7.712], [8.85, 9.047, 4.931], [8.633, 6.373, 0.84], [8.516, 7.032, 8.147], [10.691, 3.31, 4.069], [4.644, 0.173, 10.279], [5.514, 5.118, 8.338], [3.193, 3.284, 10.84], [3.72, 7.995, 8.949], [8.896, 9.36, 10.547], [3.265, 4.107, 3.375], [6.752, 3.086, 10.782], [8.731, 1.273, 2.307], [6.699, 9.378, 2.051], [0.378, 6.432, 3.625], [3.185, 9.05, 1.397]], "O": [[3.976, 5.911, 3.876], [0.944, 0.059, 7.851], [6.255, 1.183, 9.452], [10.269, 8.216, 3.74], [4.536, 7.855, 5.467], [5.076, 9.805, 8.57], [8.099, 7.41, 10.091], [9.988, 5.2, 4.672], [6.1, 7.246, 1.872], [8.177, 3.336, 6.345], [0.03, 3.238, 8.857], [3.087, 0.197, 5.38], [4.215, 8.733, 3.115], [8.478, 1.264, 7.856], [10.128, 6.026, 2.097], [8.017, 10.174, 6.394], [7.895, 10.684, 0.914], [3.133, 1.4, 9.701], [8.805, 2.735, 10.482], [7.125, 8.541, 3.961], [10.553, 8.146, 0.188], [5.949, 0.032, 3.052], [10.088, 5.46, 10.546], [10.239, 10.686, 9.794], [1.533, 4.594, 0.435], [10.702, 9.277, 6.123], [8.485, 10.895, 3.892], [2.89, 2.519, 2.088], [1.07, 1.665, 3.949], [7.98, 9.627, 8.789], [6.878, 6.146, 7.274], [1.314, 4.614, 3.436], [2.572, 2.145, 7.058], [7.223, 4.056, 9.0], [9.354, 5.312, 7.719], [3.389, 7.273, 0.243], [8.823, 2.479, 4.036], [4.672, 2.705, 4.061], [6.832, 5.573, 4.379], [1.304, 5.854, 6.807], [10.228, 2.832, 2.012], [3.554, 0.217, 1.517], [3.028, 9.693, 9.989], [8.557, 8.401, 1.573], [10.443, 0.158, 2.042], [1.82, 9.854, 3.172], [1.468, 7.497, 1.971], [1.147, 1.829, 0.235], [7.109, 5.031, 0.722], [5.178, 3.627, 7.104], [5.021, 4.286, 10.197], [1.774, 7.512, 4.906], [5.367, 6.869, 9.607], [5.238, 9.503, 0.62], [10.117, 8.313, 8.358], [1.391, 10.052, 0.777], [6.107, 1.105, 6.25], [2.706, 4.082, 9.071], [2.679, 8.588, 7.116], [3.953, 6.269, 7.667], [0.383, 3.032, 5.999], [7.001, 2.303, 1.812], [3.051, 4.167, 5.55], [1.692, 7.303, 9.177], [4.946, 2.08, 0.418], [8.744, 7.359, 6.071], [4.057, 4.664, 1.54], [10.09, 0.805, 6.023]], "Zr": [[1.053, 6.581, 0.069], [0.853, 7.828, 7.191], [1.527, 3.921, 7.534], [8.919, 3.27, 8.312], [10.691, 3.472, 0.117], [1.234, 1.046, 5.986], [10.867, 9.073, 2.017], [8.207, 5.287, 5.718], [3.197, 6.211, 5.831], [5.67, 7.108, 3.939], [1.446, 0.188, 9.835], [5.052, 1.573, 2.393], [4.357, 2.274, 6.053]]}}, "structure_relaxed_by_dft": {"cubic_cell_side_angstrom": 10.876, "positions_angstrom": {"Hf": [[6.611, 10.835, 7.9], [5.15, 6.035, 0.541], [1.583, 0.875, 2.116], [8.148, 1.331, 5.597], [3.089, 9.168, 4.741], [9.771, 10.393, 7.701], [8.833, 9.028, 4.919], [8.589, 6.381, 0.871], [8.481, 7.029, 8.14], [10.652, 3.304, 4.063], [4.63, 0.17, 10.269], [5.496, 5.094, 8.313], [3.184, 3.281, 10.806], [3.734, 7.978, 8.923], [8.861, 9.351, 10.526], [3.245, 4.098, 3.364], [6.733, 3.068, 10.745], [8.711, 1.279, 2.295], [6.678, 9.365, 2.069], [0.392, 6.419, 3.63], [3.173, 9.014, 1.387]], "O": [[3.971, 5.893, 3.867], [0.94, 0.036, 7.833], [6.241, 1.176, 9.432], [10.252, 8.192, 3.74], [4.543, 7.832, 5.454], [5.059, 9.751, 8.549], [8.077, 7.401, 10.091], [9.963, 5.194, 4.656], [6.147, 7.214, 1.857], [8.165, 3.32, 6.325], [0.041, 3.227, 8.847], [3.09, 0.199, 5.364], [4.235, 8.694, 3.088], [8.443, 1.247, 7.843], [10.109, 6.031, 2.097], [7.992, 10.148, 6.381], [7.852, 10.68, 0.912], [3.122, 1.398, 9.688], [8.78, 2.721, 10.452], [7.11, 8.513, 3.961], [10.519, 8.126, 0.182], [5.919, 0.042, 3.07], [10.05, 5.458, 10.535], [10.201, 10.667, 9.78], [1.536, 4.578, 0.43], [10.684, 9.273, 6.1], [8.46, 10.853, 3.866], [2.879, 2.512, 2.075], [1.072, 1.664, 3.944], [7.947, 9.579, 8.761], [6.854, 6.136, 7.246], [1.299, 4.596, 3.416], [2.548, 2.128, 7.043], [7.197, 4.031, 8.959], [9.328, 5.302, 7.709], [3.399, 7.252, 0.234], [8.791, 2.467, 4.021], [4.654, 2.71, 4.054], [6.824, 5.53, 4.352], [1.291, 5.853, 6.763], [10.208, 2.815, 2.016], [3.552, 0.211, 1.505], [3.025, 9.665, 9.973], [8.562, 8.418, 1.596], [10.418, 0.153, 2.039], [1.831, 9.833, 3.166], [1.475, 7.479, 1.96], [1.127, 1.815, 0.24], [7.091, 5.011, 0.703], [5.155, 3.627, 7.058], [5.005, 4.275, 10.168], [1.792, 7.508, 4.87], [5.38, 6.852, 9.575], [5.237, 9.472, 0.619], [10.087, 8.305, 8.345], [1.387, 10.024, 0.778], [6.081, 1.094, 6.237], [2.706, 4.082, 9.033], [2.689, 8.568, 7.082], [3.935, 6.253, 7.652], [0.346, 3.014, 6.0], [6.981, 2.31, 1.811], [3.007, 4.155, 5.542], [1.69, 7.293, 9.146], [4.935, 2.073, 0.409], [8.733, 7.347, 6.069], [4.054, 4.649, 1.54], [10.045, 0.798, 6.004]], "Zr": [[1.042, 6.563, 0.061], [0.852, 7.821, 7.179], [1.524, 3.918, 7.49], [8.907, 3.252, 8.284], [10.658, 3.466, 0.116], [1.212, 1.025, 5.967], [10.833, 9.045, 2.011], [8.189, 5.277, 5.715], [3.191, 6.207, 5.816], [5.67, 7.073, 3.923], [1.433, 0.182, 9.809], [5.039, 1.587, 2.389], [4.33, 2.252, 6.029]]}}, "run_times": ["melt and quench on the learned potential PET-MAD-S 1.6 (with VASP's single points, to correct its pressure), 5 runs (102 atoms): 7,560 to 8,184 s each on 4 vCPUs (AMD EPYC).", "r²SCAN+rVV10 relaxation in VASP, 6 runs (99 to 102 atoms): 311 to 1,099 s each on 16 vCPUs (AMD EPYC, Intel Xeon).", "r²SCAN response to a field in VASP, 4 runs (102 atoms): 1,179 to 2,175 s each on 16 vCPUs (AMD EPYC, Intel Xeon).", "r²SCAN+rVV10 force constants in VASP, 4 runs (102 atoms): 566 to 886 s each on 16 vCPUs (AMD EPYC).", "r²SCAN+rVV10 elastic constants in VASP, 6 runs (99 to 102 atoms): 871 to 1,364 s each on 16 vCPUs (AMD EPYC, Intel Xeon).", "HSE06 levels in VASP, 4 runs (102 atoms): 227 to 380 s each on 16 vCPUs (AMD EPYC).", "r²SCAN optical spectrum in VASP, 4 runs (102 atoms): 579 to 1,205 s each on 16 vCPUs (AMD EPYC, Intel Xeon).", "melt and quench on the learned potential PET-MAD-S 1.6 (99 atoms): 6,242 s on 4 vCPUs (AMD EPYC)."]}